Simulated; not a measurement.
{"formula": "Ba6AgSe2I3", "space_group": "C2/m", "property": "Bader charges", "method": {"name": "r²SCAN+rVV10, with Bader's analysis of the density", "program": "our DFT code", "known_error": "In our tests on over 100 crystals, our DFT code's and VASP's mean charges of an element differed by 0.01 e in the median, and by about 0.3 e at most, in perchlorates, where our DFT code's match a calculation with all the electrons."}, "notes": ["A Bader charge is not an oxidation state: in a salt it's usually smaller, and in an alloy it also counts how the atoms share the space.", "Our own script averages the atoms' charges, and gives any maximum of the density on a bond between two like atoms of a non-metal or metalloid to those atoms.", "Electrons between the atoms, as in an electride, count as an atom's unless the density has a maximum there.", "The values leave out spin–orbit coupling.", "The remaining notes are on the crystal's structure and ground state.", "r²SCAN+rVV10 can give a metal moments that are too large, or that the real one lacks, and can choose the wrong order."], "values": {"mean_charges_e": {"Ag": -1.84, "Ba": 1.27, "Se": -1.53, "I": -0.92}, "mean_basin_volumes_Å3": {"Ag": 51.5, "Ba": 31.0, "Se": 43.2, "I": 53.1}}, "structure": {"cell": {"a": 8.301, "b": 14.377, "c": 8.564, "beta": 108.87}, "sites": [["Ag", "2a", 0, 0, 0], ["Ba", "4i", 0.2627, 0, 0.7832], ["Ba", "8j", 0.2395, 0.1676, 0.216], ["Se", "4g", 0, 0.3337, 0], ["I", "2d", 0, 0.5, 0.5], ["I", "4h", 0, 0.1682, 0.5]], "relaxed_in": "r²SCAN+rVV10", "starting_structure": "a calculated one from the Alexandria database"}, "ground_state": {"method": "r²SCAN+rVV10", "program": "our DFT code", "energy_above_hull_meV_per_atom": 23, "magnetic_order": "antiferromagnetic"}, "run_times": {"this_property": ["Our DFT code, r²SCAN+rVV10 single point with Bader charges (24 atoms, 108 k-points, spin-polarised): 6.2 min on 16 vCPUs (Intel Xeon)."]}}